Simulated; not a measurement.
{"property": "migration barrier of a dopant or an impurity", "host": "Si2N2O", "host_structure": "orthorhombic", "guest": "Ag", "defect": "interstitial Ag", "charge": 1, "unpaired_electrons": 0, "choice_of_charge": "A rough first look in r²SCAN tried the charges +2, +1 and 0, and set aside +2, for which it had no lowest form that held its carriers. This one was taken as the lowest of the rest over part of the gap. It needn't be the stable one at a given Fermi level.", "definition": "The highest point of the lowest path that was found on which the guest can travel without end in at least one direction, counted from the defect's lowest form (a form is a relaxed local minimum), at a fixed charge and spin. As for diffusion in equilibrium, the path needn't pass through that form, though a guest that starts there has to get out of it first. The guest may take a host atom's site while that atom stays beside it (within 3.3 Å for the lowest form, unless the path has a lower one, and about 4.7 Å on the way, or 0.3 Å more in the larger cell). It leaves out the energy to form the defect, and any trapping at others.", "method": "Plane-wave PAW DFT in our DFT code, on the host's r²SCAN lattice, with the supercell fixed and all atoms free. Forms were relaxed from many starts and joined by climbing-image elastic bands, in r²SCAN at 420 eV, in 80 sites with one mean-value k-point. The search then went on from its low forms and hops in 240 sites with the Γ point. In all it took 68 relaxations and 14 bands in r²SCAN. r²SCAN's barrier is from single points on the deciding structures, at 520 eV with one mean-value k-point. HSE06's adds to each of those the change from r²SCAN to HSE06 in the 80-site cell, where both relaxed the forms and the bands. HSE06 had no search of its own. The barrier has no spin polarisation. Single points at 420 eV, with the searches' k-points, then tested the lowest form and the highest saddle against r²SCAN's triplet and, if that lay under 2.5 eV above, against a start with opposite spins. Warnings about magnetism can come from those. A charged cell has a uniform background, and no correction, which would nearly cancel in a barrier. There is no zero-point, thermal, spin–orbit or added dispersion term.", "known_errors": "Against measured barriers of interstitials, r²SCAN missed 13 in covalent semiconductors, mostly silicon, by 0.11 eV on average (at worst 0.75 too low); 5 of H, Li and He in TiO₂, SnO₂ and In₂O₃ by 0.42 eV on average (at worst 1.15 too low); and 10 loosely measured ones, most in nitrides, by 0.43 eV on average (at worst 1.15 too low). HSE06 did about as well. None was of a halogen or in HfO₂, ZrO₂ or Al₂O₃, and a measured barrier can include trapping or be along a harder direction. The search can miss a lower form or path. A second one, with other random starts and twice the effort, moved 3 of 97 barriers by over 0.1 eV. VASP, on the same structures, came within 0.02 eV of 18 r²SCAN barriers of closed-shell defects in hosts with a gap, on average, and 0.11 at worst.", "migration_barrier_eV": {"r2SCAN": 0.66, "HSE06": 0.64}, "r2SCAN_barrier_is_for_travel": "along [0 0 1]", "directions": {"about": "These are r²SCAN's as relaxed, and those by extent count from form A. Directions and planes are in the conventional cell, and stand for their equivalents, which together may span more dimensions than one path does. All but the lowest had a lighter search, and so are upper bounds.", "r2SCAN_barriers_by_extent_of_travel_eV": {"along [0 0 1]": 0.66}}, "path": {"about": "Structures and energies here are r²SCAN's as relaxed, before the final single points, and energies count from form A. A letter stands for all of a form's copies by symmetry, and a hop may be taken either way. Up to five of the lowest forms are listed, with those on the path. Other atoms than those named may lie well off their sites.", "forms": {"A": {"r2SCAN_energy_eV": 0.0, "is": "Ag between the sites. Nearest to the guest are 2 O at 2.32 to 2.44 Å, 2 N at 2.45 Å and 1 O at 2.75 Å."}}, "hops": [{"hop": 1, "between": ["A", "A"], "largest_moves": "Ag by 2.8 Å", "r2SCAN_energies_along_it_eV": [0.0, 0.17, 0.53, 0.66, 0.55, 0.18, 0.0], "is_the_highest": true}], "a_sequence_of_hops_that_repeats": [1], "at_the_highest_saddle": "Nearest to the guest are 2 O at 2.18 to 2.20 Å and 2 N at 2.62 Å."}, "r2SCAN_as_relaxed_by_sites_in_the_supercell_eV": {"80": 0.65, "240": 0.66, "80, for the larger cell's form and saddle": 0.65}, "structures": {"about": "The cells are the host's r²SCAN ones. The atoms are those within 4.5 Å of the guest, in Å from it, as r²SCAN relaxed them. The saddle needn't lie beside the lowest form.", "space_group": "Cmc2_1 (36)", "conventional_cell_ang": [[8.884, 0.0, 0.0], [0.0, 5.501, 0.0], [0.0, 0.0, 4.856]], "supercell_ang": [[8.884, 11.003, 0.0], [8.884, -11.003, 0.0], [8.884, 0.0, -14.568]], "lowest_form": ["Ag 0.00 0.00 0.00", "O 0.00 2.32 -0.18", "O 0.00 -0.89 2.27", "N -1.93 -1.35 -0.68", "N 1.93 -1.35 -0.68", "O 0.00 -0.90 -2.60", "Si -2.91 -0.12 0.08", "Si 2.91 -0.12 0.07", "N -2.50 1.38 -0.68", "N 2.50 1.38 -0.68", "N -2.50 0.02 1.74", "N 2.50 0.02 1.74", "Si -1.60 2.66 0.07", "Si 1.60 2.66 0.07", "Si -1.59 -1.23 -2.39", "Si 1.59 -1.23 -2.39", "O 0.00 -3.19 -0.18", "Si -1.59 -1.24 2.52", "Si 1.59 -1.24 2.52", "Si -1.58 -2.90 0.07", "Si 1.58 -2.90 0.07", "N -1.94 -2.73 1.74", "N 1.94 -2.74 1.74", "N -1.94 2.77 1.75", "N 1.95 2.77 1.75", "N -2.50 0.02 -3.12", "N 2.51 0.02 -3.12", "Si -2.87 1.53 -2.37", "Si 2.88 1.53 -2.37", "Si -2.88 1.53 2.51", "Si 2.88 1.53 2.51", "O -4.46 -0.47 -0.19", "O 4.46 -0.47 -0.19"], "highest_saddle": ["Ag 0.00 0.00 0.00", "O 0.00 -1.83 1.20", "O 0.00 1.67 -1.42", "N -2.44 -0.75 0.58", "N 2.44 -0.75 0.58", "Si -1.62 1.92 -1.14", "Si 1.62 1.92 -1.14", "N -1.93 2.00 0.56", "N 1.93 2.00 0.56", "Si -1.63 -2.06 1.37", "Si 1.63 -2.06 1.37", "N -2.49 0.62 -1.86", "N 2.49 0.62 -1.86", "Si -2.87 -0.90 -1.11", "Si 2.87 -0.90 -1.11", "Si -2.87 0.76 1.34", "Si 2.87 0.76 1.34", "N -1.93 -2.13 -1.85", "N 1.93 -2.13 -1.85", "O 0.00 1.52 3.49", "N -2.49 0.61 3.00", "N 2.49 0.61 3.00", "O 0.00 3.83 1.07", "Si -1.57 3.52 1.33", "Si 1.57 3.52 1.33", "N -1.98 -3.52 0.57", "N 1.98 -3.52 0.57", "O 0.00 -1.64 -3.77", "Si -1.58 -3.65 -1.10", "Si 1.58 -3.65 -1.10", "O 0.00 -3.97 -1.31", "N -1.98 -2.16 3.03", "N 1.98 -2.16 3.03", "Si -1.57 -1.99 -3.53", "Si 1.57 -1.99 -3.53", "N -1.98 3.41 -1.88", "N 1.98 3.41 -1.88", "Si -1.57 1.85 3.76", "Si 1.57 1.85 3.76"]}, "warnings_in_any_run_including_those_set_aside": {"cutoff_below_recommended": "The cutoff of 420 eV is below the recommended 500 eV."}, "run_times": ["a first look at one charge, with several r²SCAN relaxations side by side, in our DFT code (81 atoms): 152 s on 16 vCPUs (AMD EPYC).", "a stretch of the search, which is many r²SCAN relaxations and elastic bands, in our DFT code, 2 runs (81 to 241 atoms): 1,254 to 1,272 s each on 16 vCPUs (AMD EPYC).", "r²SCAN single point, in our DFT code, 2 runs (81 atoms): 13 to 14 s each on 16 vCPUs (AMD EPYC).", "r²SCAN single point, at the higher cutoff and on the finer mesh, in our DFT code, 2 runs (241 atoms): 33 to 44 s each on 16 vCPUs (AMD EPYC).", "relaxations in r²SCAN and then in HSE06, in our DFT code (81 atoms): 52 s on 16 vCPUs (AMD EPYC).", "elastic bands in r²SCAN and then in HSE06, with their ends' relaxations, in our DFT code (81 atoms): 208 s on 16 vCPUs (AMD EPYC).", "HSE06 single point, in our DFT code (81 atoms): 35 s on 16 vCPUs (AMD EPYC).", "r²SCAN single points that test a closed shell against spin-polarised states, in our DFT code, 3 runs (81 to 241 atoms): 40 to 111 s each on 16 vCPUs (AMD EPYC)."]}